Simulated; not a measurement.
{"formula": "FeO(OH)", "space_group": "Pnma", "property": "magnetic ordering temperature, exchange couplings and magnons", "method": {"name": "r²SCAN+U (U = 2.5 eV on Fe) fit to collinear orders' energies, with a classical Monte Carlo", "program": "The DFT code and UppASD 6.0.2", "known_error": "On oxides and fluorides with a U it was mostly too low, and came within a quarter of the measured ordering temperature for 7 of 9 in our first test but only 1 of 11 in a second, where it gave 0.1 to 2 times the measured one, and it was far too high for a ferromagnetic iodide."}, "notes": ["The couplings are from the energies of collinear orders, with the relaxed crystal held. 22 runs were made, in cells of up to 32 atoms. The k-meshes have 32 to 64 points.", "The magnons are from linear spin-wave theory without anisotropy.", "The Curie–Weiss temperature is much rougher than an ordering temperature, and can have the wrong sign where couplings compete.", "A coupling's neighbours are the number of such pairs that an atom of its first site has, on average.", "The model lacks the coupling between spins two steps apart along a row of neighbours that repeats every 3.03 Å. Where other fits of ours had such a coupling, it made 23 of 149 otherwise stable orders unstable, so a spiral isn't ruled out for the crystal.", "With the same couplings, quantum spins S would have mean-field and Curie–Weiss temperatures (S + 1)/S times as large as these classical ones.", "With a U the couplings and magnons may still be too strong. Classical spins order too low, which can hide that in the temperature.", "The remaining notes are on the crystal's structure and ground state.", "In our tests on oxides, the gap in r²SCAN with a U missed measured ones by 0.5 eV on average, and was about as often too wide as too narrow.", "r²SCAN+U can choose the wrong magnetic order, or give one to a crystal that really has none."], "structure": {"cell": {"a": 9.986, "b": 3.027, "c": 4.615}, "sites": [["Fe", "4c", 0.1464, 0.25, 0.0522], ["O", "4c", 0.3013, 0.25, 0.8001], ["O", "4c", 0.4458, 0.25, 0.3038], ["H", "4c", 0.414, 0.25, 0.1021]], "relaxed_in": "r²SCAN+U (U = 2.5 eV on Fe)", "starting_structure": "a measured one from the Crystallography Open Database"}, "values": {"neel_temperature_K": 364, "mean_field_temperature_K": 594, "curie_weiss_temperature_K": -751, "model_keeps_the_order": true, "magnon_bandwidth_meV": 67, "fastest_magnon_speed_km_per_s": 23, "slowest_magnon_speed_km_per_s": 12, "mean_spins_with_what_they_induce_μB": {"Fe": 5.0}, "chief_couplings": [{"pair": "Fe–Fe", "distance_Å": 3.03, "neighbours": 2, "spins": "parallel", "J_meV": -7.5}, {"pair": "Fe–Fe", "distance_Å": 3.33, "neighbours": 2, "spins": "opposed", "J_meV": -8.0}, {"pair": "Fe–Fe", "distance_Å": 3.45, "neighbours": 4, "spins": "opposed", "J_meV": -39.0}, {"pair": "Fe–Fe", "distance_Å": 4.61, "neighbours": 2, "spins": "parallel", "J_meV": -0.6}, {"pair": "Fe–Fe", "distance_Å": 5.28, "neighbours": 2, "spins": "opposed", "J_meV": -0.8}, {"pair": "Fe–Fe", "distance_Å": 5.32, "neighbours": 2, "spins": "parallel", "J_meV": 0.3}, {"pair": "Fe–Fe", "distance_Å": 5.52, "neighbours": 4, "spins": "parallel", "J_meV": -0.23}, {"pair": "Fe–Fe", "distance_Å": 5.72, "neighbours": 2, "spins": "parallel", "J_meV": -0.25}, {"pair": "Fe–Fe", "distance_Å": 6.12, "neighbours": 4, "spins": "parallel", "J_meV": -0.31}, {"pair": "Fe–Fe", "distance_Å": 6.47, "neighbours": 4, "spins": "parallel", "J_meV": -0.49}, {"pair": "Fe–Fe", "distance_Å": 7.24, "neighbours": 2, "spins": "opposed", "J_meV": -0.05}]}, "measured": ["The measured magnetic order is antiferromagnetic, with a magnetic cell the same as the crystal's, at 65 K, by neutron diffraction, on a powder (Nambu et al., arXiv:2603.26634, 2026).", "The measured Néel temperature is 393 K, by SQUID magnetometry, on several aligned single crystals (Abrashev et al., arXiv:2002.12325, 2020).", "A real order can be non-collinear, or repeat over a longer distance than any of the few arrangements that are calculated.", "Measured on FeOOH (β, I4/m): Curie-Weiss temperature -640 K.", "Measured: Néel temperature 375 K (goethite, natural fibrous sample with minor Al and Si).", "Measured: Néel temperature 120 °C (goethite (α), single crystal, magnetic susceptibility).", "Measured: Néel temperature 125 °C (goethite, approximate, listed as Curie temperature)."], "ground_state": {"method": "r²SCAN+U", "program": "dft", "energy_above_hull_meV_per_atom": 0, "magnetic_order": "antiferromagnetic"}, "notes_on_the_results": {"notes": ["They are fitted to E = −Σ J e·e over pairs of unit vectors, so a positive J favours parallel spins. There are 11 couplings, out to 7.2 Å, which take in those of longer bonds. The fit has no separate term for 5 bonds within that reach. The fit misses the energies by 0.05 meV per spin, where those energies span 170 meV per spin.", "All of one atom's couplings add up to: Fe +154 meV. In such a sum each counts as positive where it favours this order. In the model, parallel spins lie 174 meV per spin above this order, with the structure held.", "In the model this order is stable against every small turn, so no spiral, canting or other order lies lower."]}, "run_times": {"this_property": ["r²SCAN+U single point, 13 runs (spin-polarised): from 11 s (16 atoms, 64 k-points) to 28 s (32 atoms, 32 k-points) on 4 vCPUs (AMD EPYC), summing to 4.5 min.", "r²SCAN+U single point, 9 runs (32 atoms, spin-polarised): from 7 s to 11 s (both of those: 32 k-points) on 16 vCPUs (AMD EPYC), summing to 79 s.", "UppASD, classical Heisenberg Monte Carlo temperature scan with the model's ground state and spin waves (4 spins and 60 couplings per cell, supercells of some thousands of spins): 23 s on 16 vCPUs (AMD EPYC).", "Together these used 45 vCPU-minutes."]}}